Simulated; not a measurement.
{"formula": "ZrPd4Au3", "space_group": "I4/mmm", "property": "Mössbauer parameters", "of": {"nucleus": "197Au"}, "method": {"name": "r²SCAN", "program": "dft", "known_error": "Those of linear gold(I) were 11 to 38% too small, and those of square-planar gold(III) up to 1.9 mm/s off, most of all where the measured one is near zero."}, "notes": ["Spin–orbit coupling is left out, which can move the gradients at and beside Au. In our tests it moved some heavy elements' by next to nothing, and Bi's in Bi₂Se₃ by over half.", "The line was fitted to shifts from −1.47 to +2.45 mm/s, so one outside that range may be further off."], "values": {"sites": {"Au1": {"isomer_shift_mm_per_s": null, "quadrupole_splitting_mm_per_s": -1.83, "Vzz_1e21_V_per_m2": -17.3, "asymmetry": 0, "Vzz_axis": "along c"}, "Au2": {"isomer_shift_mm_per_s": null, "quadrupole_splitting_mm_per_s": -0.06, "Vzz_1e21_V_per_m2": -0.59, "asymmetry": 0, "Vzz_axis": "along c"}}}, "structure": {"cell": {"a": 4.109, "c": 15.634}, "sites": [["Zr", "2a", 0, 0, 0], ["Pd", "8g", 0, 0.5, 0.1219], ["Au", "2b", 0, 0, 0.5], ["Au", "4e", 0, 0, 0.2539]], "relaxed_in": "r²SCAN", "starting_structure": "a calculated one from the Alexandria database"}, "ground_state": {"method": "r²SCAN", "program": "dft", "energy_above_hull_meV_per_atom": 18, "magnetic_order": "none"}, "notes_on_the_results": {"notes": ["The parameters are for atoms at rest. Velocities are for the γ ray of 77.3 keV. The splitting has the sign of eQVzz, for the ground level's tabulated quadrupole moment Q of +547 mb (Stone, IAEA, INDC(NDS)-0833, 2021). A site's number counts its element's sites in the structure's order.", "At Au1 the isomer shift comes out as +3.56 mm/s.", "At Au2 the isomer shift comes out as +0.58 mm/s.", "By Löwdin's projections in the DFT code, Au1's d orbitals hold 9.59 electrons, and dxy + dx²−y² − (dxz + dyz)/2 − dz² is −0.05, with z along the axis of Vzz; Au2's d orbitals hold 9.76 electrons, and dxy + dx²−y² − (dxz + dyz)/2 − dz² is 0.00, with z along the axis of Vzz. These counts move charge from anions to cations, so they compare only between sites with like neighbours, and to about 0.03 electron. A positive imbalance makes Vzz more positive, but uneven p orbitals, which aren't counted, often outweigh it.", "The isomer shift is against a source in Pt, from the density at the nucleus by a straight line that is fitted to the measured shifts of 12 sites. It misses those by nearly a fifth of their range, so the shift isn't given as a value."]}, "run_times": {"this_property": ["r²SCAN single point with electric field gradients (8 atoms, 3,087 k-points): 1.8 min on 4 vCPUs (Intel Xeon).", "r²SCAN single point with electric field gradients on a coarser k-mesh as a check (8 atoms, 1,600 k-points): 45 s on 4 vCPUs (Intel Xeon).", "r²SCAN single point (8 atoms, 800 k-points): 24 s on 4 vCPUs (AMD EPYC).", "Together these used 12 vCPU-minutes."]}}